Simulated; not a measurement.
{"formula": "Mg13Ga16", "space_group": "I-43m", "property": "electric field gradients and quadrupole couplings", "method": {"name": "r²SCAN", "program": "dft", "known_error": "In our tests on 74 crystals, 83 quadrupole couplings of various elements lay typically 10% from the measured ones, and within 25% four times in five, though small ones can be far off."}, "notes": ["The gradients are for atoms at rest. Vzz is the tensor's principal value of largest size. A coupling is the size of eQVzz/h, for the isotope's tabulated quadrupole moment Q (Stone, IAEA, INDC(NDS)-0833, 2021). A site's number counts its element's sites in the structure's order."], "caution": "Some of these results are doubtful; see the notes after them.", "values": {"sites": {"Mg1": {"Vzz_1e21_V_per_m2": 0.0}, "Mg2": {"Vzz_1e21_V_per_m2": -0.53, "asymmetry": 0.67, "isotope": "25Mg", "quadrupole_coupling_size_MHz": 2.54, "highest_NQR_line_MHz": 0.711}, "Ga1": {"Vzz_1e21_V_per_m2": -3.7, "asymmetry": 0.0, "Vzz_axis": "along ⟨111⟩ (towards a neighbouring Mg)", "isotope": "69Ga", "quadrupole_coupling_size_MHz": 15.3, "highest_NQR_line_MHz": 7.65}, "Ga2": {"Vzz_1e21_V_per_m2": -0.44, "asymmetry": 0.36, "Vzz_axis": "towards a neighbouring Mg", "isotope": "69Ga", "quadrupole_coupling_size_MHz": 1.81, "highest_NQR_line_MHz": 0.926}}}, "structure": {"cell": {"a": 10.307}, "sites": [["Mg", "2a", 0, 0, 0], ["Mg", "24g", 0.1431, 0.1431, 0.4443], ["Ga", "8c", 0.1616, 0.1616, 0.1616], ["Ga", "24g", 0.0906, 0.0906, 0.7207]], "relaxed_in": "r²SCAN", "starting_structure": "a guess, made by putting other elements into another crystal's structure, and relaxing or resizing it with learned potentials"}, "ground_state": {"method": "r²SCAN", "program": "dft", "energy_above_hull_meV_per_atom": 85, "magnetic_order": "none"}, "notes_on_the_results": {"notes": ["At Ga1, a coarser mesh of k-points changes the gradient by 10%.", "At Ga2, a coarser mesh of k-points changes the gradient by 14%.", "By Löwdin's projections, Ga1's p orbital along the axis of Vzz holds 0.85 electrons, and the two across it 0.67 each on average; Ga2's p orbital along the axis of Vzz holds 0.99 electrons, and the two across it 0.84 each on average. These counts move charge from anions to cations, so they compare only between sites with like neighbours, and to about 0.03 electron. In our tests an imbalance of under 0.2 electron followed the gradient poorly.", "At Mg2, a coarser mesh of k-points may change the gradient by up to a quarter, or by 0.04 × 10²¹ V/m² where it is small."]}, "run_times": {"this_property": ["r²SCAN single point with electric field gradients (29 atoms, 6×6×6 k-mesh): 25 s on 16 vCPUs (Intel Xeon).", "r²SCAN single point with electric field gradients (29 atoms, 5×5×5 k-mesh): 46 s on 4 vCPUs (Intel Xeon).", "r²SCAN single point (29 atoms, 6×6×6 k-mesh): 59 s on 16 vCPUs (Intel Xeon).", "Together these used 25 vCPU-minutes."]}}